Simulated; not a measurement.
{"series": "Co(Me-amd)2* + H* → Co(Me-amd)* + HMe-amd* (HMe-amd is N,N'-dimethylacetamidine, C4H10N2) (Me-amd is N,N'-dimethylacetamidinate, C4H9N2) on CoSi(100)", "what_changes": "the layer that covers the face", "about": "These values are gathered from the members' own records, and the series may have further members that aren't given here. A pair of members is compared in the methods that have both. The methods disagree on it if two put it in opposite orders, each by more than any stated margin, and it's otherwise too close to tell if one is within that margin. Signs are counted likewise. A percentage is null where the mean size is within the margin. Agreement between methods doesn't show that they're right.", "quantities": [{"quantity": "the top above the reactants, in eV", "methods_and_checks": ["Plane-wave PAW DFT. rev-vdW-DF2 made the structures and vibrations, from starts that learned potentials proposed, and r²SCAN+rVV10, optB88-vdW and RPBE are single points on those structures. optB88-vdW is close kin to rev-vdW-DF2, so their agreement shows little. RPBE has no dispersion, so it binds large fragments too weakly, to the slab and to each other. A star marks what is adsorbed. Energies are electronic, with no zero-point energy unless they say so. PET-MAD ran with D3 dispersion. A covered cell keeps its whole layer, and no barrier to getting through that is counted. Against 15 barriers of small molecules on Ru, Rh, Ir and NiAl, derived from measurements (three are those of functionals that match molecular beams, one of them RPBE), the mean absolute error was 0.41 eV (46% of the mean size) in rev-vdW-DF2, 0.50 (55%) in r²SCAN+rVV10, 0.35 (39%) in optB88-vdW and 0.16 (18%) in RPBE. On average rev-vdW-DF2 put the 7 from the gas 0.56 eV (77%) too low, the 5 splittings on the surface 0.29 eV (31%) too low and the 3 recombinations 0.28 eV (22%) too high. In rev-vdW-DF2, 29 differences between them of over 0.2 eV (0.87 on average) were 58% off, and 86% had the right sign. So rev-vdW-DF2 missed our pass mark (0.2 eV and 25%, with differences under 50% off and 85% right in sign). RPBE met it. Trends between faces are barely tested. No measured case had a halogen, a precursor or a large ligand, or was on Mo or a silicide. That check is of clean faces. Among spectators only two values were checked, water's binding among O on Ru and CO's barrier to burning among O on Rh (with 0.44 of a layer, against the measured 0.5), and the mean absolute error was 0.18 eV (20% of the mean size) in rev-vdW-DF2, 0.33 (37%) in r²SCAN+rVV10, 0.18 (21%) in optB88-vdW and 0.27 (30%) in RPBE. These are too few for a pass."], "members": [{"member": "none", "rev-vdW-DF2": 1.28, "r²SCAN+rVV10": 1.33, "optB88-vdW": 1.32, "RPBE": 1.24}, {"member": "H*, 16 in the cell, or 10.2 a nm²", "note": "Its own record lists doubts.", "rev-vdW-DF2": 1.66, "r²SCAN+rVV10": 1.77, "optB88-vdW": 1.72, "RPBE": 1.53}], "agreement": {"margin": 0.05, "all methods but RPBE": {"on_each_member's_sign": {"agree": 2, "disagree": 0}, "on_each_pair's_order": {"agree": 1, "disagree": 0}}, "all methods": {"on_each_member's_sign": {"agree": 2, "disagree": 0}, "on_each_pair's_order": {"agree": 1, "disagree": 0}}, "r²SCAN+rVV10 against rev-vdW-DF2": {"on_each_member's_sign": {"agree": 2, "disagree": 0}, "on_each_pair's_order": {"agree": 1, "disagree": 0}, "mean_difference": 0.08, "mean_absolute_difference_as_percent_of_the_mean_size": 5.4, "mean_absolute_difference_in_changes_between_members_as_percent_of_their_mean_size": 15.8}, "optB88-vdW against rev-vdW-DF2": {"on_each_member's_sign": {"agree": 2, "disagree": 0}, "on_each_pair's_order": {"agree": 1, "disagree": 0}, "mean_difference": 0.05, "mean_absolute_difference_as_percent_of_the_mean_size": 3.4, "mean_absolute_difference_in_changes_between_members_as_percent_of_their_mean_size": 5.3}, "RPBE against rev-vdW-DF2": {"on_each_member's_sign": {"agree": 2, "disagree": 0}, "on_each_pair's_order": {"agree": 1, "disagree": 0}, "mean_difference": -0.085, "mean_absolute_difference_as_percent_of_the_mean_size": 5.8, "mean_absolute_difference_in_changes_between_members_as_percent_of_their_mean_size": 23.7}}}]}